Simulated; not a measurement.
{"formula": "ErPd2Ge", "space_group": "Pnma", "property": "electric field gradients and quadrupole couplings", "method": {"name": "r²SCAN", "program": "our DFT code", "known_error": "In our tests on 74 crystals, 83 quadrupole couplings of various elements lay typically 10% from the measured ones, and within 25% four times in five, though small ones can be far off."}, "notes": ["The gradients are for atoms at rest. Vzz is the tensor's principal value of largest size. A coupling is the size of eQVzz/h, for the isotope's tabulated quadrupole moment Q (Stone, IAEA, INDC(NDS)-0833, 2021).", "The gradient at Pd is what is left of large parts that cancel. In our repeats of gradients over 0.3 × 10²¹ V/m² that passed our other checks, our DFT code's and VASP's sizes differed by over a quarter at 3 of 36 sites of Pd and 12 of 55 of Pt.", "In our tests on five metals of lanthanides with 4f in the core, each relaxed in both codes, our DFT code's and VASP's gradients at atoms other than the lanthanide and Pt differed by up to a quarter, and small ones and their asymmetries by more.", "Any hyperfine field from the 4f moments of Er is left out.", "The remaining notes are on the crystal's structure and ground state.", "Er is calculated as trivalent, with its 4f electrons held in the core, so their moment and levels are left out. Its PAW file is pslibrary's, regenerated with an added f projector that was set by agreement with VASP."], "caution": "Some of these results are doubtful; see the notes after them.", "values": {"sites": {"Er": {"Vzz_1e21_V_per_m2": null}, "Pd": {"Vzz_1e21_V_per_m2": -5.39, "asymmetry": 0.49, "isotope": "105Pd", "quadrupole_coupling_size_MHz": 86.0, "highest_NQR_line_MHz": 24.7}, "Ge": {"Vzz_1e21_V_per_m2": 5.32, "asymmetry": 0.6, "Vzz_axis": "at 63° to its shortest bond (to Pd)", "isotope": "73Ge", "quadrupole_coupling_size_MHz": 25.2, "highest_NQR_line_MHz": 4.08}}}, "structure": {"cell": {"a": 7.29, "b": 7.063, "c": 5.545}, "sites": [["Er", "4c", 0.0285, 0.25, 0.1472], ["Pd", "8d", 0.1835, 0.051, 0.5855], ["Ge", "4c", 0.3804, 0.25, 0.8548]], "relaxed_in": "r²SCAN", "starting_structure": "a calculated one from the Materials Project"}, "ground_state": {"method": "r²SCAN", "program": "our DFT code", "energy_above_hull_meV_per_atom": 0, "magnetic_order_without_4f_moments": "none"}, "notes_on_the_results": {"notes": ["In 10²¹ V/m², Vzz comes out as −8.67 (asymmetry 0.67) at Er. That isn't given as a value, since the 4f electrons are frozen as a round shell, which leaves out their own gradient.", "By Löwdin's projections, Ge's p orbital along the axis of Vzz holds 0.99 electrons, and the two across it 1.07 each on average. These counts move charge from anions to cations, so they compare only between sites with like neighbours, and to about 0.03 electron. In our tests an imbalance of under 0.2 electron followed the gradient poorly.", "At Pd, a coarser mesh of k-points may change the gradient by up to a quarter, or by 0.04 × 10²¹ V/m² where it is small."]}, "run_times": {"this_property": ["Our DFT code, r²SCAN single point with electric field gradients, 2 runs (16 atoms): 13 s (300 k-points) and 35 s (672 k-points) on 16 vCPUs (AMD EPYC).", "Our DFT code, r²SCAN single point (16 atoms, 300 k-points): 23 s on 16 vCPUs (AMD EPYC).", "Together these used 19 vCPU-minutes."]}}